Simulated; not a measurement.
{"formula": "CdS", "space_group": "P6_3mc", "property": "the electronic and static permittivities, Born charges and optical vibrations at Γ", "method": {"name": "the dielectric response, starting from the crystal as relaxed in r²SCAN+rVV10", "program": "our DFT code", "run_in": "r²SCAN+rVV10", "as_run": ["Our DFT code calculated the response to a field by perturbation theory in r²SCAN, and the vibrations at Γ from displacements in r²SCAN+rVV10, for the relaxed crystal."], "by_quantity": ["birefringence: r²SCAN, of the electrons alone, at long wavelengths; in size", "electronic permittivity: r²SCAN", "refractive index: r²SCAN, of the electrons alone, at long wavelengths"], "in_general": "Perturbation theory gives the electronic permittivity and, except in most magnets, the Born charges. Where it can't take the ground state's functional, another stands in. Harmonic vibrations give the ions' part. Against measurements, r²SCAN's electronic permittivity was typically 5% off (HSE06's 2%), at worst 31% high or 66% low, and the top frequency 3%. Across 120 crystals, r²SCAN's static permittivity was typically 4% off below 20, and 21% above. Our DFT code gives the electrons' response and force constants. A repeat uses VASP. Our own scripts take slopes where runs give only forces or Berry phases, impose symmetry and sum rules, find the modes, and apply Gonze and Lee's formulas."}, "notes": ["Our DFT code calculated the response to a field by perturbation theory in r²SCAN, and the vibrations at Γ from displacements in r²SCAN+rVV10, for the relaxed crystal."], "values": {"electronic_permittivity": "5.39 (in r²SCAN)", "static_permittivity": 8.7, "refractive_index": "2.322 (in r²SCAN)", "birefringence": "0.014 (in r²SCAN)", "lowest_optical_vibration_at_Γ_in_cm⁻¹": 40, "highest_vibration_at_Γ_without_the_longitudinal_shift_in_cm⁻¹": 300, "highest_vibration_at_Γ_with_the_longitudinal_shift_in_cm⁻¹": 300}, "structure": {"cell": {"a": 4.146, "c": 6.731}, "sites": [["Cd", "2b", "1/3", "2/3", 0], ["S", "2b", "1/3", "2/3", 0.3773]], "relaxed_in": "r²SCAN+rVV10", "starting_structure": "a measured one from the Crystallography Open Database"}, "notes_on_the_results": {"notes": ["Electronic permittivity ε∞, with the ions held: 5.37 in the plane of a and b and 5.43 along c, with a mean of 5.39. Well below the gap and above the vibrations, the mean gives a refractive index of 2.322, and the birefringence is 0.014, with the higher index for a field along c.", "Born charges in e, as means over directions: Cd +2.16, S −2.16. For a shift and a field along c they are +2.21 and −2.21.", "Static permittivity, with the ions free and the cell held: 8.53 in the plane of a and b and 9.09 along c, with a mean of 8.72. Of the 3.33 that the ions add to the mean, 2.11 comes from the vibration at 238 cm⁻¹ (kinetic energy 78% S and 22% Cd) and 1.22 from that at 229 cm⁻¹ (78% S and 22% Cd). The polar vibrations' mean frequency, weighted by what each adds and taken over inverse squares, is 234 cm⁻¹.", "Optical vibrations at Γ, without the longitudinal shift, in cm⁻¹: 40 (×2), 134, 229*, 238* (×2), 252 (×2), 300. Those marked * are infrared-active. The lowest one's kinetic energy is 83% Cd and 17% S, and the highest one's 97% S. With the field that a long polar wave brings, the highest frequency in any direction is 300 cm⁻¹."]}, "run_times": {"this_calculation": ["Our DFT code, r²SCAN+rVV10 finite-difference Γ-point phonons with their ground state (4 atoms, 196 k-points): 87 s on 4 vCPUs (Intel Xeon).", "Our DFT code, r²SCAN DFPT permittivity and Born charges with their ground state (4 atoms, 196 k-points, 600-point k-mesh for the field's response in a reduced basis): 86 s on 4 vCPUs (Intel Xeon).", "Together these used 12 vCPU-minutes."]}}